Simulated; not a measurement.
{"formula": "La6Ga11TaO28", "space_group": "C2", "property": "relaxed structure and formation energy", "method": {"name": "r²SCAN", "program": "dft", "known_error": "On oxides and halides in our tests, it missed measured formation enthalpies by 0.07 eV per atom and volumes by 1% on average. Its competing phases and elements may have used any of our builds. Put on one zero, their energies agreed within 0.13 meV per atom in nine of ten, but about one magnetic run in fifty ended in another state."}, "notes": ["A learned potential took the relaxation's first steps, and DFT finished it. No distortion of lower symmetry was looked for, except any that an order of spins or orbitals brings, so the crystal may be unstable against one.", "The values with spin–orbit coupling rest on a further run, with no atom moved. All the others leave it out.", "The hull is built from a list of measured and predicted phases of these elements, in the same method. Most of those were relaxed by a learned potential and then loosely by DFT, which in a few left the potential's cell as it was.", "In our tests the cohesive energies of 22 transition metals missed by 0.4 eV per atom on average, and a compound carries its elements' errors in proportion.", "A label such as La1 counts that element's sites, in the structure's order.", "The relaxed crystal is itself among the listed phases, one from the Materials Project.", "In a wide-gap oxide of Ti, V, Nb, Ta, Mo or W, the gap in r²SCAN is typically 0 to 15% below the measured edge of absorption, by our tests."], "caution": "Some of these results are doubtful; see the notes after them.", "structure": {"cell": {"a": 17.597, "b": 8.241, "c": 10.247, "beta": 125.65}, "sites": [["La", "2a", 0, 0, 0], ["La", "2b", 0, 0.9848, 0.5], ["La", "4c", 0.21, 0.6292, 0.2107], ["La", "4c", 0.2143, 0.6295, 0.714], ["Ga", "2a", 0, 0.4182, 0], ["Ga", "4c", 0.0039, 0.6563, 0.763], ["Ga", "4c", 0.1187, 0.2953, 0.8743], ["Ga", "4c", 0.1218, 0.3004, 0.3654], ["Ga", "4c", 0.1643, 0.9196, 0.4298], ["Ga", "4c", 0.1687, 0.9154, 0.9347], ["Ta", "2b", 0, 0.4162, 0.5], ["O", "4c", 0.0364, 0.2375, 0.158], ["O", "4c", 0.0418, 0.237, 0.6573], ["O", "4c", 0.0683, 0.5702, 0.6837], ["O", "4c", 0.0696, 0.8007, 0.4119], ["O", "4c", 0.0731, 0.5611, 0.1949], ["O", "4c", 0.0771, 0.8003, 0.9297], ["O", "4c", 0.1104, 0.444, 0.4947], ["O", "4c", 0.1073, 0.4555, 0.9843], ["O", "4c", 0.1541, 0.1189, 0.5002], ["O", "4c", 0.1552, 0.1135, 0.0042], ["O", "4c", 0.1655, 0.9138, 0.7555], ["O", "4c", 0.1683, 0.9206, 0.2581], ["O", "4c", 0.2255, 0.3364, 0.879], ["O", "4c", 0.2311, 0.3372, 0.3817]], "relaxed_in": "r²SCAN", "before_relaxation": {"source": "a calculated one from the Materials Project", "space_group": "C2", "cell": {"a": 17.744, "b": 8.322, "c": 10.355, "beta": 125.69}, "sites": [["La", "2a", 0, 0, 0], ["La", "2b", 0, 0.9896, 0.5], ["La", "4c", 0.2094, 0.6302, 0.2096], ["La", "4c", 0.2151, 0.6331, 0.7149], ["Ga", "2a", 0, 0.4192, 0], ["Ga", "4c", 0.0008, 0.66, 0.7563], ["Ga", "4c", 0.1201, 0.2987, 0.8748], ["Ga", "4c", 0.1205, 0.2993, 0.3659], ["Ga", "4c", 0.1654, 0.9205, 0.4309], ["Ga", "4c", 0.1679, 0.9182, 0.9329], ["Ta", "2b", 0, 0.4193, 0.5], ["O", "4c", 0.0375, 0.2366, 0.1575], ["O", "4c", 0.0401, 0.2391, 0.6565], ["O", "4c", 0.07, 0.5699, 0.6863], ["O", "4c", 0.0723, 0.8013, 0.4209], ["O", "4c", 0.0727, 0.5665, 0.193], ["O", "4c", 0.0742, 0.8046, 0.9234], ["O", "4c", 0.1102, 0.4493, 0.4938], ["O", "4c", 0.1101, 0.4544, 0.9901], ["O", "4c", 0.1543, 0.1192, 0.503], ["O", "4c", 0.156, 0.1163, 0.0051], ["O", "4c", 0.1658, 0.9178, 0.7549], ["O", "4c", 0.1675, 0.9209, 0.257], ["O", "4c", 0.2269, 0.3375, 0.8783], ["O", "4c", 0.2299, 0.3372, 0.3807]]}}, "values": {"formation_energy_eV_per_atom": -2.75, "energy_above_hull_meV_per_atom": 2, "cohesive_energy_eV_per_atom": 5.84, "band_gap_eV": 4.25, "density_g_per_cm3": 6.13, "volume_Å3_per_atom": 13.13, "magnetic_order": "none", "formation_energy_with_spin_orbit_eV_per_atom": -2.75, "band_gap_with_spin_orbit_eV": 4.23, "dimensions_of_bonding": 3, "is_polar": true, "nearest_neighbours_Å": {"Ga–O": 1.8, "Ta–O": 1.98, "La–O": 2.38}, "neighbours": {"La1, La3 and La4": "8 O at 2.38 to 2.98 Å", "La2": "8 O (6 at 2.43 to 2.61 and 2 at 2.93 Å)", "Ga1": "6 O at 2.01 Å [GaO₆ octahedron, angles 84 to 108°]", "Ga2, Ga3 and Ga4": "5 O (4 at 1.82 to 1.90 and 1 at 2.53 to 2.59 Å) [1 more O at 2.78 to 2.81 Å]", "Ga5 and Ga6": "4 O at 1.80 to 1.85 Å [GaO₄ tetrahedron, angles 99 to 118°]", "Ta": "6 O (2 at 1.98 and 4 at 1.99 Å) [TaO₆ octahedron, angles 84 to 102°]", "O1, O5 and O8": "3 Ga (2 at 1.82 to 2.01 and 1 at 2.53 to 2.59 Å, the nearest two 111 to 113° apart) and 1 La at 2.38 to 2.41 Å", "O2, O3 and O7": "1 Ga at 1.87 to 1.88 Å, 1 Ta at 1.98 to 1.99 Å (Ga–O–Ta 116 to 118°) and 1 La at 2.44 to 2.46 Å", "O4, O6, O9, O10, O13 and O14": "2 Ga at 1.84 to 1.90 Å (118 to 120° apart) and 2 La (1 at 2.43 to 2.50 and 1 at 2.81 to 2.98 Å)", "O11 and O12": "1 Ga at 1.80 Å and 3 La at 2.57 to 2.68 Å"}, "shortest_distances_of_other_pairs_Å": {"Ga–Ga": 3.15, "Ga–Ta": 3.28, "La–Ga": 3.4, "La–Ta": 3.53}, "lowest_mixture_of_other_formulas": [{"formula": "La3Ga5O12", "space_group": "Ia-3d", "share_of_atoms": 0.725, "formation_energy_eV_per_atom": -2.747, "structure_is_from": "the Materials Project"}, {"formula": "Ga2O3", "space_group": "C2/m", "share_of_atoms": 0.145, "formation_energy_eV_per_atom": -2.087, "structure_is_from": "the Materials Project"}, {"formula": "LaTaO4", "space_group": "P2_1/c", "share_of_atoms": 0.13, "formation_energy_eV_per_atom": -3.521, "structure_is_from": "the Materials Project"}], "energy_above_that_mixture_meV_per_atom": 2}, "measured": ["Measured on La3Ta0.5Ga5.5O14 (alloy, langasite type, P321): density 6.12 g/cm³ (single crystal, 298 K)."], "notes_on_the_results": {"notes": ["Through their 8 O, La1 and La3 each share edges with 4 La and 5 Ga, and corners with 6 Ga. Through their 8 O, La2 and La4 each share edges with 4 La, 2 Ga and 1 Ta, and corners with 8 Ga. Through its 6 O, Ga1 shares edges with 3 La and 6 Ga. Through their 5 O, Ga2 to Ga4 each share edges with 1 La and 1 Ga, and corners with 5 La, 4 Ga (Ga–O–Ga 101 to 120°) and 1 Ta. Through their 4 O, Ga5 and Ga6 each share edges with 3 La, and corners with 3 La and 3 Ga (Ga–O–Ga 118 to 120°). Through its 6 O, Ta shares edges with 3 La, and corners with 6 Ga.", "The formation energy is relative to double hcp La, α-Ga, bcc Ta and O₂ molecules.", "No other structure of this formula was found to lie lower.", "No moments survive from a start with parallel spins.", "Whether the band gap is direct is left open, since the calculated cell is nearly 2 copies of a smaller one, whose bands it folds together."]}, "run_times": {"relaxation_and_ground_state": ["The learned potential PET-MAD, first guess at the structure, which DFT may not use (46 atoms): 14 s on 4 vCPUs (Intel Xeon).", "r²SCAN single point, 2 runs (46 atoms): 23 s (24 k-points, spin-polarised) and 30 s (72 k-points) on 16 vCPUs (AMD EPYC).", "r²SCAN single point (46 atoms, 16 k-points): 31 s on 4 vCPUs (AMD EPYC).", "r²SCAN relaxation (46 atoms, 24 k-points, 5 steps): 30 s on 16 vCPUs (AMD EPYC).", "r²SCAN single point with band energies, 2 runs (46 atoms, 24 k-points): 26 s (bands at 16 k-points) and 39 s (bands at 47 k-points) on 16 vCPUs (AMD EPYC).", "r²SCAN+SOC single point with band energies (46 atoms, 16 k-points, bands at 10 k-points): 41 s on 16 vCPUs (AMD EPYC).", "Together these used 53 vCPU-minutes."]}}